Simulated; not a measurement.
{"fragment": "SiI2", "formula": "SiI2", "face": "NiSi(010)", "about": "Part of a network of reactions for the thermal atomic layer deposition of NiSi on itself. The slab was cut from the crystal at rev-vdW-DF2's lattice (a = 5.156, b = 3.364, c = 5.600 Å), and is 6.7 Å thick, with its lowest 40% of atoms held and Ni and Si outermost. In rev-vdW-DF2 its surface energy is 16% above that of the lowest face that was tried, (111), at chemical potentials midway between those of the film's equilibria with its two neighbouring solids. In rev-vdW-DF2's tests of this slab with Cl, CO and an adatom, a finer k-mesh than the energies' moved an energy of adsorption by up to 0.01 eV (0.9%), a wider cell (where the site was the same) by 0.05 eV (3.9%), and more held layers by 0.03 eV (2.3%), where the percentages are of those energies' mean size. Large adsorbates in the wide cell also shift the top atoms sideways, by up to 0.5 Å, which those tests don't cover. ", "method": "Plane-wave PAW DFT. rev-vdW-DF2 made the structures and vibrations, from starts that learned potentials proposed, and r²SCAN+rVV10, optB88-vdW and RPBE are single points on those structures. optB88-vdW is close kin to rev-vdW-DF2, so their agreement shows little, and RPBE has no dispersion, so it binds large fragments too weakly. A star marks what is adsorbed. Each fragment is alone in its cell on a clean face, where a film that grows is crowded and rough. Energies are electronic, with no zero-point energy unless they say so. The slab is Ni40Si40, with its lowest 32 atoms held, in a cell of 1.16 nm² by 22.5 Å, with a dipole correction. Its k-mesh is 2×2 shifted for structures and 3×3 shifted for energies, which are extrapolated from a Gaussian smearing of 0.2 eV. Each energy had a search for lower electronic states. rev-vdW-DF2's also tested for a magnet, and the other methods have spin only where it found one. Free molecules and solids were relaxed in rev-vdW-DF2 too, in cells and meshes of their own, and each method has one cutoff for them and the slab. Atoms count as bonded within 1.22 times the sum of their covalent radii plus 0.1 Å, and hollows of different stacking aren't told apart. Wavenumbers are with the slab held still, so by the reduced mass the stretch of a bond to one of its atoms is too low, by up to about half where that atom is much the lighter.", "search": "The learned potential PET-MAD relaxed 112 starts, which were made by docking it at random sites. It then tried 64 changes to the lowest. Another learned potential relaxed 144 more starts. DFT relaxed 3 of the proposed structures.", "known_errors": ["Against 9 binding energies of H, O and small molecules on Ru, Rh and Ir, derived from measurements, the mean absolute error was 0.33 eV (29% of the mean size) in rev-vdW-DF2, 0.49 (43%) in r²SCAN+rVV10, 0.33 (29%) in optB88-vdW and 0.29 (25%) in RPBE. In rev-vdW-DF2, all of them were too strong. RPBE's error is mostly that of NH₃ and two alkanes, which it binds too weakly or not at all. In rev-vdW-DF2, 7 differences between them of over 0.2 eV (0.61 on average) were 25% off, and 100% had the right sign. So rev-vdW-DF2 missed our pass mark (0.2 eV and 25%, with differences under 50% off and 85% right in sign). Trends between faces are barely tested. No measured case had a halogen, a precursor or a large ligand, or was on Mo or a compound.", "A random 75 early fragments were searched again, about three times as hard and from another seed. In rev-vdW-DF2 that found a state over 0.1 eV lower (3% of a mean formation energy) in 6 of them, by at most 0.8 eV. The larger ones among them had had about 50 to 65 starts on PET-MAD, where later ones have 112."], "first_starts_that_became_something_else_on_PET-MAD": {"SiI* + I*": 47, "2 I* + Si*": 26}, "adsorption_energy_eV": {"reaction": "SiI2(g) → SiI2*", "rev-vdW-DF2": -3.12, "r²SCAN+rVV10": -3.6, "optB88-vdW": -3.05, "RPBE": -2.07, "range": "1.53 eV, 52% of their mean size (0.55 eV without RPBE)", "signs": "agree"}, "formation_energy_eV": {"reaction": "2 HI(g) + SiH4(g) → SiI2* + 3 H2(g)", "rev-vdW-DF2": -3.21, "r²SCAN+rVV10": -3.42, "optB88-vdW": -3.17, "RPBE": -2.1, "range": "1.32 eV, 44% of their mean size (0.25 eV without RPBE)", "signs": "agree"}, "desorption": {"about": "Whole, by detailed balance with an ideal gas, assuming that every collision sticks with no barrier, on 15 sites a nm². It may react sooner. The adsorbate's atoms vibrate harmonically on a rigid slab, with imaginary modes and those under 50 cm⁻¹ raised to that, which understates the entropy of what is loosely bound.", "°C": [200, 300, 400], "rev-vdW-DF2_zero_point_change_on_adsorbing_eV": 0.04, "free_energy_of_adsorption_at_10_Pa_eV": {"rev-vdW-DF2": [-1.74, -1.47, -1.2], "r²SCAN+rVV10": [-2.22, -1.95, -1.68], "optB88-vdW": [-1.66, -1.39, -1.12], "RPBE": [-0.69, -0.42, -0.15]}, "log10_rate_constant_per_s": {"rev-vdW-DF2": [-14.8, -9.3, -5.4], "r²SCAN+rVV10": [-20.0, -13.5, -9.0], "optB88-vdW": [-14.1, -8.6, -4.8], "RPBE": [-3.7, 0.0, 2.5], "range": [16.3, 13.5, 11.5], "range_without_RPBE": [5.9, 4.9, 4.2]}}, "in_rev-vdW-DF2": {"bonded": "I to 1 Ni (×2); Si to 2 Si", "bonds_to_the_slab_Å": {"I1–Ni(s)": [2.76], "Si2–Si(s)": [2.3, 2.36], "I3–Ni(s)": [2.69]}, "own_bonds_Å": {"I1–Si2": 2.6, "Si2–I3": 2.59}, "bader_charge_e": -0.26, "bader_charges_e": {"I1": -0.34, "Si2": 0.41, "I3": -0.32}, "work_function_eV": {"clean": 5.01, "with_it": 4.78}, "d_band_centre_of_the_bonded_atoms_when_clean_eV": -1.77, "largest_move_of_a_slab_atom_Å": 0.28, "wavenumbers_cm-1": "35 39 51 56 69 101 276 313 342", "poses_and_their_eV_above_it_on_the_structures_mesh": [["I to 1 Ni (×2); Si to 2 Si", 0.0], ["I to 1 Ni (×2); Si to 2 Ni and 1 Si", 0.07], ["I to 1 Si; Si to 2 Ni and 1 Si", 0.35]], "structure_Å": "I1 0.00 0.00 2.77; Si2 -1.82 1.38 1.53; I3 -3.83 2.59 2.63; Ni(s) 0.61 -0.50 0.12; Si(s) -0.79 2.88 0.03; Si(s) -3.09 0.28 -0.03; Ni(s) -4.61 2.07 0.11"}, "run_times": ["a search for a fragment's poses with the learned potential PET-MAD (83 atoms): 480 s on 16 vCPUs (AMD EPYC).", "relaxations with a learned potential, and not DFT (83 atoms): 14 s on one shared H100.", "rev-vdW-DF2 relaxation of a slab, 4 runs (80 to 83 atoms): 40 to 146 s each on 16 vCPUs (Intel Xeon).", "rev-vdW-DF2 single point on a slab, with a search for lower electronic states, 4 runs (80 to 83 atoms): 25 to 312 s each on 16 vCPUs (AMD EPYC, Intel Xeon).", "r²SCAN+rVV10 single point on a slab, with a search for lower electronic states, 2 runs (80 to 83 atoms): 136 to 243 s each on 16 vCPUs (AMD EPYC, Intel Xeon).", "optB88-vdW single point on a slab, with a search for lower electronic states, 2 runs (80 to 83 atoms): 45 to 48 s each on 16 vCPUs (AMD EPYC, Intel Xeon).", "RPBE single point on a slab, with a search for lower electronic states, 2 runs (80 to 83 atoms): 28 to 109 s each on 16 vCPUs (AMD EPYC, Intel Xeon).", "rev-vdW-DF2 force constants of an adsorbate by finite differences in the DFT code (83 atoms): 489 s on 16 vCPUs (Intel Xeon)."]}